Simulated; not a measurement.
{"title": "AsH₃(g) + Cl* → AsH₂* + HCl(g), at a surface Ga atom on GaP(110)", "sort": "exchange with a surface group", "process": "epitaxy on GaP from the vapour, or its doping, pretreatment or contamination", "equation": "AsH₃(g) + Cl* → AsH₂* + HCl(g)", "surface": "GaP(110): unreconstructed, and the face of cleavage rather than the usual one of growth. It is clean but for the reacting site. The site is two bonded surface atoms (Ga and P), of which the first bears Cl and the second H. The step takes place at the first of those two atoms. In the equation, * marks a group on the surface.", "molecules": ["arsine"], "series": [{"series": "exchange with a surface group, as the reaction changes (crystal: GaP; face: (110); cover of the other sites: none; other atom's group: H; at a surface Ga atom)", "what_changes": "the reaction", "here": "AsH₃(g) + Cl* → AsH₂* + HCl(g)"}, {"series": "exchange with a surface group, as the crystal changes (reaction: AsH₃(g) + Cl* → AsH₂* + HCl(g); face: (110); cover of the other sites: none; other atom's group: H)", "what_changes": "the crystal", "here": "GaP, at a surface Ga atom"}, {"series": "exchange with a surface group, as the face changes (reaction: AsH₃(g) + Cl* → AsH₂* + HCl(g); crystal: GaP; cover of the other sites: none; other atom's group: H; at a surface Ga atom)", "what_changes": "the face", "here": "(110)"}], "method": {"slab": "The slab has 5 atomic layers, and was built at the bulk's r²SCAN+rVV10 lattice constants. Its lowest layer is held, as is the underside's ending of H. The top's reconstruction and cover were chosen, and weren't tested against others. For this record DFT relaxed all but the 24 held atoms of the slab's 74 (Ga₃₀P₃₀H₁₃Cl), in a periodic cell of 11.53 by 10.87 Å at 90° (1.25 nm²) that is 25 Å high. Any DFT that went into making the slab beforehand, as for its lattice constants, was done in our DFT code, another plane-wave PAW code.", "dft": "Plane-wave PAW DFT in VASP 6.6.1, with a cutoff of 500 eV, a 2×2 mesh of k-points shifted from Γ by 0.5 and 0.5 of a step, Gaussian smearing of 0.02 eV and a dipole correction. Each gas is one molecule in a box, at the same cutoff. The PAW datasets are VASP's As_d, Cl_h, Ga_d, H_GW and P_h, whose projectors are applied in real space on slabs. Structures were converged on r²SCAN+rVV10's own forces, to 0.03 eV/Å unless a doubt says otherwise, by our optimiser, in which a learned potential only chooses the next point. Each energy is then a single point from a fresh start, with its total moment held at a whole number. Where a closed shell on a slab had orbitals that polarise easily, or a narrow gap, a start with opposed moments was tried too, and a triplet if that won, if the gap was narrow or, in r²SCAN+rVV10, if one atom had filled and empty levels close together. A molecule with a small gap was tried at other total moments. Other methods began from r²SCAN+rVV10's moments, and on a slab kept an open shell's total. The lowest state is given, and that search can miss a lower one. The values in HSE06-D3(BJ), rev-vdW-DF2 and RPBE are such single points on r²SCAN+rVV10's structures, and not those methods' own minima or saddles. RPBE has no dispersion term, so can put a state that dispersion binds, as it does a large adsorbed molecule, far too high. Short launches in RPBE start each run, seed its spins, and print the charges of r²SCAN+rVV10's orbitals, which they then hold still. Their energies and forces, of which VASP can warn, aren't used.", "search": "Paths were searched with the potential PET-MAD (PET-MAD-S 1.6, learned from r²SCAN without spin), with D3(BJ) added. From 1 choice of reacting atoms it relaxed 98 poses with the bonds half made, tried to climb from 4 of them to saddles, and drove the bonds from 10 other starts, and found 11 paths, repeats included. One of the lowest paths was then tried in DFT. Each saddle has a negative curvature in DFT, and was followed down on both sides. A lower path, or another reaction altogether, may exist. Any barrier between the gas and the path's start wasn't searched for in DFT.", "zero_point_terms": "They are harmonic, from the vibrations of 10 atoms at and around the reacting bonds, with all the others held. Each is for r²SCAN+rVV10's own states, and needn't suit a method whose value is between others. DFT's are from central differences of 0.03 Å, which soften the turning of an X–H, so that a free H₂'s or HF's reads up to about 200i cm⁻¹. "}, "known_errors": ["This sort of step hasn't been checked against measurements. Where 17 of our saddles' energies from the gas were set against experiments, mostly for small molecules on silicon and metals, r²SCAN+rVV10 was off by 0.38 eV on average (70% of their mean size), and too low in 16. On the same structures the error was 0.30 eV (55%) in rev-vdW-DF2, 0.28 eV (51%) in RPBE. These checks, and any counts of repeated searches, are from calculations in our DFT code, another code. On our DFT code's structures for 81 cases, VASP's barriers and energies differed from that code's by a mean 0.016 eV in r²SCAN+rVV10 (1.4% of their mean size), by 0.009 eV or less in HSE06-D3(BJ) and RPBE (under 1%), and by 0.031 eV in rev-vdW-DF2 (3%). In the 38 quickest of 64 cases that were repeated whole, r²SCAN+rVV10's values differed by a median 0.013 eV (1%). But three of those searches ended with another path or site, and had values up to fourfold, or 1.5 eV, apart.", "In 94 random steps of this kind, a second search with two to four times the tries found a path more than 0.1 eV lower, or one with no barrier, in 6, where barriers averaged 1.0 eV. Six slower ones hadn't ended, and neither search can find a mechanism that wasn't among its routes.", "In our DFT code, a finer k-mesh moved barriers and reaction energies by under 0.01 eV on average (under 1%), and by 0.17 eV at most.", "Energies are electronic ones, extrapolated to no smearing, with no zero-point, thermal or entropy terms and no spin–orbit coupling. They hold for this slab and coverage, and the slab's size wasn't varied for this case."], "doubts": ["Some of these results are doubtful; see the notes after them."], "reacting_bonds": {"site_and_mechanism": "the molecule's H atom bonds to the surface group's Cl atom, and the rest of the molecule stays on the surface", "bonds_to_form": ["H76–Cl74"], "bonds_to_break": ["As75–H76"], "pairs_that_the_search_drew_together": ["As75–Ga5"], "bonds_free_to_break_or_stay": ["Ga5–Cl74"]}, "outcome": "One saddle was found on the path. The path's largest rise is from the adsorbed complex to the products apart.", "values": [{"quantity": "barrier", "definition": "The energy of the saddle less that of the adsorbed complex. The path itself starts 0.26 eV above the latter, and no barrier between those two was calculated.", "eV": {"r²SCAN+rVV10": 1.38, "HSE06-D3(BJ)": 1.42, "rev-vdW-DF2": 1.23, "RPBE": 1.12}, "agreement": "The slab's 3 methods with dispersion span 0.19 eV, or 14% of r²SCAN+rVV10's value.", "zero_point_term_to_add_eV": {"r²SCAN+rVV10": -0.04}}, {"quantity": "saddle's energy from the gas", "definition": "The energy of the saddle less that of the reactants apart. It's negative where the saddle lies below the gas's level.", "eV": {"r²SCAN+rVV10": 0.41, "HSE06-D3(BJ)": 0.26, "rev-vdW-DF2": 0.42, "RPBE": 0.87}, "agreement": "The slab's 3 methods with dispersion agree on the sign, and span 0.16 eV, or 39% of r²SCAN+rVV10's value. RPBE, without dispersion, has the same sign as r²SCAN+rVV10.", "zero_point_term_to_add_eV": {"r²SCAN+rVV10": 0.03}}, {"quantity": "reverse barrier", "definition": "The energy of the saddle less that of the path's end.", "eV": {"r²SCAN+rVV10": 0.03, "HSE06-D3(BJ)": 0.04, "rev-vdW-DF2": 0.02, "RPBE": -0.01}, "agreement": "The slab's 3 methods with dispersion span 0.02 eV.", "zero_point_term_to_add_eV": {"r²SCAN+rVV10": 0.01}}, {"quantity": "largest rise", "definition": "Each method's own largest rise from one state to a later one, between the reactants and the products, among the states that it calculated. In r²SCAN+rVV10 it's from the adsorbed complex to the products apart.", "eV": {"r²SCAN+rVV10": 1.8, "HSE06-D3(BJ)": 1.88, "rev-vdW-DF2": 1.6, "RPBE": 1.13}, "agreement": "The slab's 3 methods with dispersion span 0.28 eV, or 16% of r²SCAN+rVV10's value.", "zero_point_term_to_add_eV": {"r²SCAN+rVV10": -0.09}}, {"quantity": "adsorption energy", "definition": "The energy of the adsorbed complex less that of the reactants apart. It's negative where the gas binds, before it reacts. Only places near the reacting sites were searched.", "eV": {"r²SCAN+rVV10": -0.97, "HSE06-D3(BJ)": -1.16, "rev-vdW-DF2": -0.81, "RPBE": -0.25}, "agreement": "The slab's 3 methods with dispersion agree on the sign, and span 0.35 eV, or 36% of r²SCAN+rVV10's value. RPBE, without dispersion, has the same sign as r²SCAN+rVV10.", "zero_point_term_to_add_eV": {"r²SCAN+rVV10": 0.07}}, {"quantity": "reaction energy", "definition": "The energy of the products apart less that of the reactants apart. It's negative where the step releases energy. The surface after was relaxed from this path's end, and may not be in its lowest form.", "eV": {"r²SCAN+rVV10": 0.83, "HSE06-D3(BJ)": 0.72, "rev-vdW-DF2": 0.79, "RPBE": 0.86}, "agreement": "The slab's 3 methods with dispersion agree on the sign, and span 0.11 eV, or 13% of r²SCAN+rVV10's value. RPBE, without dispersion, has the same sign as r²SCAN+rVV10.", "zero_point_term_to_add_eV": {"r²SCAN+rVV10": -0.02}}, {"quantity": "reaction energy to the lowest product found", "definition": "The same equation's energy, to the lowest product of a separate search over sites and conformers, which a learned potential proposed and DFT relaxed. No path to that product was calculated. This case's series take this value. In it Ga5 is bonded to P3, P17, P2 and As75; As75 is bonded to H77, H78 and Ga5.", "eV": {"r²SCAN+rVV10": 0.51, "HSE06-D3(BJ)": 0.38, "rev-vdW-DF2": 0.48, "RPBE": 0.54}, "agreement": "The slab's 3 methods with dispersion agree on the sign, and span 0.13 eV, or 25% of r²SCAN+rVV10's value. RPBE, without dispersion, has the same sign as r²SCAN+rVV10."}, {"quantity": "reaction energy before anything leaves", "definition": "The energy of the path's end less that of the reactants apart.", "eV": {"r²SCAN+rVV10": 0.38, "HSE06-D3(BJ)": 0.23, "rev-vdW-DF2": 0.4, "RPBE": 0.88}, "agreement": "The slab's 3 methods with dispersion agree on the sign, and span 0.17 eV, or 45% of r²SCAN+rVV10's value. RPBE, without dispersion, has the same sign as r²SCAN+rVV10.", "zero_point_term_to_add_eV": {"r²SCAN+rVV10": 0.02}}, {"quantity": "desorption energy of what leaves", "definition": "The energy of the products apart less that of the path's end. It includes the surface's relaxation afterwards, and no barrier to it was searched for.", "eV": {"r²SCAN+rVV10": 0.45, "HSE06-D3(BJ)": 0.49, "rev-vdW-DF2": 0.38, "RPBE": -0.02}, "agreement": "The slab's 3 methods with dispersion agree on the sign, and span 0.11 eV, or 24% of r²SCAN+rVV10's value.", "zero_point_term_to_add_eV": {"r²SCAN+rVV10": -0.04}}], "rate_constants": {"about": "log₁₀ of rates in s⁻¹ over one saddle at one site, by harmonic transition-state theory. Each takes its method's energies, and r²SCAN+rVV10's quantum vibrations of the atoms that the zero-point terms cover, with those under 50 cm⁻¹ raised to that. The spread is that of the methods with dispersion. It isn't the whole error, since tunnelling, other paths, anharmonic motion and the other atoms' entropy are left out. None is given where a barrier is too low for the theory, or from a molecule that the method binds by under 3kT. They haven't been checked against measurements, and aren't rates of growth or etching.", "tables": [{"of": "From the gas over the saddle. It's for a free site and an ideal gas at 1 Torr, and holds while adsorbed molecules mostly desorb again. None is given where they would mostly fill the site. The products lie above this saddle, so the whole step can be far slower.", "rates": [{"celsius": 400, "log10_per_second": {"r²SCAN+rVV10": -1.2, "HSE06-D3(BJ)": -0.1, "rev-vdW-DF2": -1.3, "RPBE": -4.7}, "spread_in_decades": 1.2}, {"celsius": 550, "log10_per_second": {"r²SCAN+rVV10": -0.5, "HSE06-D3(BJ)": 0.4, "rev-vdW-DF2": -0.6, "RPBE": -3.3}, "spread_in_decades": 1.0}, {"celsius": 700, "log10_per_second": {"r²SCAN+rVV10": 0.1, "HSE06-D3(BJ)": 0.8, "rev-vdW-DF2": 0.0, "RPBE": -2.3}, "spread_in_decades": 0.8}]}, {"of": "From the adsorbed complex over the saddle. The molecule can desorb instead, so this doesn't rank gases by how readily they react. The products lie above this saddle, so the whole step can be far slower.", "rates": [{"celsius": 400, "log10_per_second": {"r²SCAN+rVV10": 2.7, "HSE06-D3(BJ)": 2.4, "rev-vdW-DF2": 3.8, "RPBE": 4.7}, "spread_in_decades": 1.4}, {"celsius": 550, "log10_per_second": {"r²SCAN+rVV10": 4.6, "HSE06-D3(BJ)": 4.4, "rev-vdW-DF2": 5.5, "RPBE": null}, "spread_in_decades": 1.1}, {"celsius": 700, "log10_per_second": {"r²SCAN+rVV10": 5.9, "HSE06-D3(BJ)": 5.7, "rev-vdW-DF2": 6.7, "RPBE": null}, "spread_in_decades": 1.0}]}, {"of": "Backwards from the path's end over the saddle. The molecule can desorb instead, so this doesn't rank gases by how readily they react.", "rates": [{"celsius": 400, "log10_per_second": {"r²SCAN+rVV10": 11.3, "HSE06-D3(BJ)": 11.3, "rev-vdW-DF2": null, "RPBE": null}}, {"celsius": 550, "log10_per_second": {"r²SCAN+rVV10": 11.3, "HSE06-D3(BJ)": 11.3, "rev-vdW-DF2": null, "RPBE": null}}, {"celsius": 700, "log10_per_second": {"r²SCAN+rVV10": 11.3, "HSE06-D3(BJ)": 11.3, "rev-vdW-DF2": null, "RPBE": null}}]}]}, "notes": ["HSE06-D3(BJ)'s exact exchange is on VASP's coarser grid (PRECFOCK = Fast). "], "states": {"about": "All of these are r²SCAN+rVV10's, unless a key names another method. An atom's number is its place in the cell, and a bonded neighbour is any atom within about 1.3 times the sum of the covalent radii, which at a saddle can be a mere contact. Energies count from the surface before the step, with any arriving gas far away. An imaginary wavenumber is from DFT's curvature along a direction that the optimiser's model gave, so its size is roughly a lower limit. Stiff vibrations are the harmonic ones above 1300 cm⁻¹, of the atoms around the reacting bonds alone. A slab's gap and edges are those of the whole thin slab at its k-points, surface states and underside included, so they aren't the material's own. Those points omit Γ, so they can overstate even the slab's gap, and serve only to compare states. Where a molecule has no bound empty level, its LUMO is a state of its box. The dipole is the whole cell's, and is positive where its positive end is on top. Bader's charges are from VASP's smooth valence density, in basins that critic2 found, and in tests lay up to 0.23 e from those of our DFT code (about 6% of Si's, and 10% of H's). ", "in_order": [{"state": "the surface before the step", "is": "a minimum", "lengths_Å": {"Ga5–Cl74": 2.18}, "stiff_vibrations_per_cm": [2403], "bonded_neighbours_Å": {"Ga5": "Cl74 2.18, P3 2.33, P17 2.36, P2 2.42", "Cl74": "Ga5 2.18"}, "bader_charges_e": {"Ga5": 1.06, "Cl74": -0.61}, "gap_eV": {"r²SCAN+rVV10": 1.91, "HSE06-D3(BJ)": 2.39}, "band_edges_from_the_vacuum_eV": {"r²SCAN+rVV10": {"highest_filled": -6.01, "lowest_empty": -4.1}, "HSE06-D3(BJ)": {"highest_filled": -6.27, "lowest_empty": -3.87}}, "dipole_e_Å": -0.41}, {"state": "the arriving gas", "is": "a molecule of AsH₃", "lengths_Å": {"As75–H76": 1.52}, "stiff_vibrations_per_cm": [2180, 2200, 2201], "bonded_neighbours_Å": {"As75": "H78 1.52, H77 1.52, H76 1.52", "H76": "As75 1.52"}, "bader_charges_e": {"As75": 0.73, "H76": -0.24}, "homo_lumo_gap_eV": {"r²SCAN+rVV10": 6.74, "HSE06-D3(BJ)": 6.83}}, {"state": "the adsorbed complex", "is": "a minimum off the path, the lowest that was found with the gas whole, which may lie at another site", "energy_eV": -0.97, "lengths_Å": {"As75–H76": 1.5, "As75–Ga4": 2.56, "H76–P8": 2.75}, "stiff_vibrations_per_cm": [2223, 2264, 2271, 2394], "bonded_neighbours_Å": {"Ga4": "P1 2.31, P16 2.33, P2 2.37, As75 2.56", "P8": "Ga10 2.30, Ga11 2.31, Ga20 2.38", "As75": "H76 1.50, H78 1.50, H77 1.50, Ga4 2.56", "H76": "As75 1.50"}, "bader_charges_e": {"Ga4": 0.84, "P8": -0.77, "As75": 0.72, "H76": -0.14, "sum over the atoms from the gas": 0.2}, "gap_eV": {"r²SCAN+rVV10": 1.99, "HSE06-D3(BJ)": 2.47}, "dipole_e_Å": 0.03, "other_bonds_since_the_reactants": "Ga4–As75 formed"}, {"state": "the path's start", "is": "a minimum", "energy_eV": -0.72, "lengths_Å": {"H76–Cl74": 4.11, "As75–H76": 1.51, "As75–Ga5": 4.73, "Ga5–Cl74": 2.19}, "other_bonds_since_the_reactants": "Ga11–As75 formed"}, {"state": "the saddle", "is": "a saddle", "energy_eV": 0.41, "lengths_Å": {"H76–Cl74": 1.31, "As75–H76": 2.86, "As75–Ga5": 4.29, "Ga5–Cl74": 2.79}, "angles_deg": {"As75–H76–Cl74": 166, "Ga5–Cl74–H76": 83}, "stiff_vibrations_per_cm": [2143, 2186, 2401, 2563], "bonded_neighbours_Å": {"Ga5": "P3 2.29, P17 2.31, P2 2.37, Cl74 2.79", "Cl74": "H76 1.31, Ga5 2.79", "As75": "H77 1.52, H78 1.52, Ga11 2.49", "H76": "Cl74 1.31"}, "bader_charges_e": {"Ga5": 0.88, "Cl74": -0.35, "As75": 0.18, "H76": 0.35}, "gap_eV": {"r²SCAN+rVV10": 1.88, "HSE06-D3(BJ)": 2.36}, "dipole_e_Å": -0.13, "other_bonds_since_the_reactants": "Ga11–As75 formed"}, {"state": "the path's end", "is": "a minimum", "energy_eV": 0.38, "lengths_Å": {"H76–Cl74": 1.29, "As75–H76": 4.23, "As75–Ga5": 4.55, "Ga5–Cl74": 2.68}, "stiff_vibrations_per_cm": [2155, 2183, 2387, 2848], "bonded_neighbours_Å": {"Ga5": "P3 2.29, P17 2.30, P2 2.37, Cl74 2.68", "Cl74": "H76 1.29, Ga5 2.68", "As75": "H77 1.52, H78 1.52, Ga11 2.46", "H76": "Cl74 1.29"}, "bader_charges_e": {"Ga5": 0.89, "Cl74": -0.28, "As75": 0.2, "H76": 0.32}, "gap_eV": {"r²SCAN+rVV10": 1.84, "HSE06-D3(BJ)": 2.32}, "dipole_e_Å": -0.02, "other_bonds_since_the_reactants": "Ga11–As75 formed"}, {"state": "the surface after the step", "is": "a minimum", "lengths_Å": {"As75–Ga5": 4.59}, "stiff_vibrations_per_cm": [2159, 2184, 2375], "bonded_neighbours_Å": {"Ga5": "P3 2.27, P17 2.29, P2 2.36", "As75": "H77 1.52, H78 1.52, Ga11 2.45"}, "bader_charges_e": {"Ga5": 0.82, "As75": 0.21}, "gap_eV": {"r²SCAN+rVV10": 1.74, "HSE06-D3(BJ)": 2.22}, "band_edges_from_the_vacuum_eV": {"r²SCAN+rVV10": {"highest_filled": -5.73, "lowest_empty": -3.98}, "HSE06-D3(BJ)": {"highest_filled": -5.98, "lowest_empty": -3.76}}, "dipole_e_Å": -0.29, "other_bonds_since_the_reactants": "Ga11–As75 formed"}, {"state": "the leaving gas", "is": "a molecule of HCl", "lengths_Å": {"H76–Cl74": 1.28}, "stiff_vibrations_per_cm": [2977], "bonded_neighbours_Å": {"Cl74": "H76 1.28", "H76": "Cl74 1.28"}, "bader_charges_e": {"Cl74": -0.3, "H76": 0.3}, "homo_lumo_gap_eV": {"r²SCAN+rVV10": 7.79, "HSE06-D3(BJ)": 8.3}}]}, "structures": {"about": "Positions in Å of the reacting groups and the atoms that hold them, with the vacuum along +z. The slab is periodic in its plane, so two bonded atoms may be printed a cell apart. The minima and saddles are r²SCAN+rVV10's.", "the path's start": "P2 3.84 1.37 14.83; P3 7.69 1.09 15.16; Ga5 5.92 2.60 14.97; Ga11 5.78 -3.03 14.75; P17 5.77 4.00 13.08; Cl74 5.71 3.70 16.86; As75 6.05 -1.67 17.00; H76 5.45 -0.36 17.44; H77 7.45 -1.43 17.47; H78 5.58 -2.52 18.16", "the saddle": "P2 3.80 1.36 14.78; P3 7.74 1.09 15.14; Ga5 5.93 2.40 14.67; Ga11 5.77 -2.84 15.05; P17 5.77 4.05 13.06; Cl74 5.63 2.90 17.40; As75 5.74 -1.22 16.96; H76 5.71 1.59 17.47; H77 7.10 -1.61 17.49; H78 5.01 -2.18 17.90", "the path's end": "P2 3.82 1.38 14.81; P3 7.71 1.13 15.17; Ga5 5.92 2.46 14.65; Ga11 5.77 -2.88 15.05; P17 5.77 4.06 13.01; Cl74 5.70 3.75 16.98; As75 5.65 -1.42 17.02; H76 6.24 2.74 17.56; H77 7.13 -1.51 17.34; H78 5.32 -2.60 17.91"}, "notes_on_the_results": {"doubts": ["In the adsorbed complex, from which the barrier counts, the gas is bonded to Ga4 and not to the reacting site. By the saddle that hold has given way to Ga11–As75, and the value includes that change."]}, "run_times": ["relaxations with the learned potential PET-MAD and D3(BJ) (74 atoms): 23 s on 8 vCPUs (Intel Xeon).", "search for the step's paths with the learned potential PET-MAD and D3(BJ), 2 runs (78 atoms): 979 to 1,047 s each on 16 vCPUs (AMD EPYC).", "r²SCAN+rVV10 relaxation in VASP, with the learned potential PET-MAD choosing the steps, 9 runs (74 to 78 atoms): 724 to 1,276 s each on 32 vCPUs (AMD EPYC, Intel Xeon).", "r²SCAN+rVV10 single point in VASP, after a rough start in RPBE, 12 runs (74 to 78 atoms): 397 to 727 s each on 32 vCPUs (AMD EPYC, Intel Xeon).", "r²SCAN+rVV10 relaxation of a molecule in VASP, with the learned potential PET-MAD choosing the steps, 2 runs (2 to 4 atoms): 95 to 108 s each on 8 vCPUs (AMD EPYC).", "r²SCAN+rVV10 single point of a molecule in VASP, after a rough start in RPBE, 2 runs (2 to 4 atoms): 104 to 115 s each on 8 vCPUs (AMD EPYC).", "r²SCAN+rVV10 search for saddles and their ends in VASP, with the learned potential PET-MAD choosing the steps (78 atoms): 5,032 s on 32 vCPUs (AMD EPYC).", "search for the lowest product with the learned potential PET-MAD and D3(BJ) (78 atoms): 162 s on 16 vCPUs (Intel Xeon).", "rev-vdW-DF2 single point in VASP, after a rough start in RPBE, 6 runs (74 to 78 atoms): 246 to 329 s each on 32 vCPUs (AMD EPYC).", "RPBE single point in VASP, after a rough start in RPBE, 6 runs (74 to 78 atoms): 213 to 423 s each on 32 vCPUs (AMD EPYC, Intel Xeon).", "HSE06-D3(BJ) single point in VASP, after a rough start in RPBE, 6 runs (74 to 78 atoms): 1,678 to 3,354 s each on 32 vCPUs (AMD EPYC).", "rev-vdW-DF2 single point of a molecule in VASP, after a rough start in RPBE, 2 runs (2 to 4 atoms): 38 to 40 s each on 8 vCPUs (Intel Xeon).", "RPBE single point of a molecule in VASP, after a rough start in RPBE, 2 runs (2 to 4 atoms): 15 to 18 s each on 8 vCPUs (AMD EPYC, Intel Xeon).", "HSE06-D3(BJ) single point of a molecule in VASP, after a rough start in RPBE, 2 runs (2 to 4 atoms): 21 to 28 s each on 8 vCPUs (Intel Xeon).", "r²SCAN+rVV10 force constants by finite differences in VASP, 5 runs (74 to 78 atoms): 6,081 to 13,909 s each on 32 vCPUs (AMD EPYC, Intel Xeon).", "r²SCAN+rVV10 force constants by finite differences in VASP, 2 runs (2 to 4 atoms): 323 to 520 s each on 8 vCPUs (AMD EPYC, Intel Xeon)."]}